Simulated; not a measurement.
{"material": "amorphous Ge₃₄Te₅₀Se₁₆", "family": "selector and phase-change alloys", "design": {"base": "Te", "second": "Se", "second_percent": 16, "third": "Ge", "third_percent": 34, "fourth": null, "fourth_percent": 0}, "nominal_atomic_percent": {"Ge": 34.0, "Se": 16.0, "Te": 50.0}, "method": "One cell of this glass, which learned potentials quenched from the melt and DFT then relaxed. One cell's values scatter about the glass's. The melts were cooled under a load, which was chosen to bring six trial glasses near their measured densities. So fast a quench leaves more disorder than a real glass has, and the composition may really crystallise or unmix. The cells were relaxed in r²SCAN+rVV10 at one k-point, without spin, first by VASP and then more tightly by our DFT code, which moved this cell's atoms by up to 0.23 Å. The density, the neighbours, the spectrum and HSE06's levels are our DFT code's, of the cells as it left them. The moduli, the formation energy and any dielectric constant are VASP's, of the cells as VASP had left them. A cell counts as relaxed if no force is over 0.15 eV/Å. A learned potential proposes how the ions follow a strain or a field, and directions in which it slides are pinned. That can leave one cell's modulus a fifth too high. The moduli are Voigt's averages, an upper bound. Neighbours are counted within 0.4 Å of the sum of their covalent radii but not across four-membered rings, and their means are over the atoms. The mean bond length averages each kind of bond's median. The formation energy is from the elements' crystals and molecules, whose runs had their own cutoff and k-meshes, with no correction. The electrons' responses are plain r²SCAN's. The spectrum is our DFT code's, of independent electrons on a 2×2×2 mesh, with the empty bands raised by HSE06's shift. Tauc's line is fitted where α is 100,000 to 400,000 per cm. The index is at 1550 nm, from that spectrum alone. The index leaves out the defects' absorption, below the Tauc gap or under 0.25 eV in r²SCAN. From that cut up to the foot of the range of Tauc's fit, or to 0.2 eV above the cut if that is higher, ε₂ is capped by a curve of Tauc's form, (1 − cut/E)², which is scaled to meet the spectrum there, so that ε₂ falls to zero with no step. That shape is a choice. The cut, and the share of ε₂ that the cap keeps, are the whole glass's. A nearly gapless cell's index can be a fifth from the others'. In plain r²SCAN this cell's gap is 0.38 eV at Γ, but 0.29 eV on the spectrum's mesh, so a gap at Γ overstates its band gap.", "check_against_measurements": {"summary": "Against measurements on chalcogenide films and glasses, this method's mean error, and its root-mean-square error in a change, were: density 3% low and 4% (32 cases, and 1 with no value); Young's modulus 14% low and 20% (32 cases); index 7% high and 11% (18 cases); dielectric constant κ 4% high and 24% (8 cases, and 2 with no value); Tauc gap 22% low and 29% (27 cases). Over amorphous materials of all sorts, they were 1% high and 2% for 50 bond lengths, and 1% high and 13% for 53 coordination numbers. Between like materials the Tauc gap did no better than predicting no change. There were too few cases to judge dielectric constant κ. No formation energy or thermal conductivity was compared. The check didn't have the cap on the spectrum, or our DFT code's relaxation, spectra and levels, so the errors with those are untested.", "properties": {"density": {"bar": "met", "least_change_taken_as_resolved": "10%"}, "Young's modulus": {"bar": "missed, with an error in a change of 20%, against a bar of 13% and 44% for predicting no change", "least_change_taken_as_resolved": "22%"}, "refractive index": {"bar": "missed, with an error in a change of 11%, against a bar of 3.5% and 22% for predicting no change", "least_change_taken_as_resolved": "13%"}, "mean bond length": {"bar": "missed, with an error in a change of 2.7% among films, against a bar of 2% and 22% for predicting no change", "least_change_taken_as_resolved": "4%"}, "mean coordination number": {"bar": "missed, with an error in a change of 13% (15% among films), against a bar of 10% and 69% for predicting no change", "least_change_taken_as_resolved": "17%"}}, "failed": {"Tauc gap, between like materials": "an error in a change of 29%, against a bar of 9% and 24% for predicting no change"}}, "atoms_in_the_cell": {"Ge": 34, "Se": 16, "Te": 50}, "density_g_per_cm3": 5.176, "youngs_modulus_gpa": null, "mean_coordination": 2.68, "mean_bond_length_angstrom": 2.613, "formation_energy_ev_per_atom": 0.009, "refractive_index": 4.038, "tauc_gap_ev": 0.551, "bulk_modulus_gpa": null, "shear_modulus_gpa": null, "hse06_gap_between_levels_at_gamma_ev": 0.593, "failures": ["It gave no response to a field. As VASP had left it, its gap in r²SCAN is under 0.25 eV, which is too narrow for a finite field."], "structure_from_the_learned_potential": {"cubic_cell_side_angstrom": 14.692, "positions_angstrom": {"Ge": [[4.331, 14.209, 0.716], [2.255, 6.098, 4.286], [7.401, 12.756, 2.912], [12.113, 3.141, 5.456], [8.859, 7.778, 1.954], [8.779, 1.18, 8.633], [12.023, 13.467, 8.012], [0.921, 9.436, 14.281], [4.859, 4.043, 0.382], [7.862, 9.027, 13.632], [0.973, 11.308, 10.793], [10.603, 7.728, 4.788], [8.992, 12.503, 9.398], [9.523, 1.408, 1.133], [2.267, 14.52, 11.112], [3.55, 0.656, 4.968], [8.643, 5.187, 1.249], [13.751, 7.076, 10.36], [9.863, 4.837, 11.829], [9.098, 7.045, 10.966], [11.255, 1.907, 14.02], [2.503, 9.637, 7.956], [3.303, 10.929, 11.442], [9.124, 12.597, 14.584], [8.274, 10.178, 5.984], [1.557, 2.23, 14.429], [14.007, 5.804, 4.578], [10.963, 5.392, 8.157], [1.191, 2.831, 4.561], [12.089, 13.916, 1.483], [10.72, 9.508, 8.481], [14.287, 0.394, 6.469], [1.942, 5.676, 12.745], [4.964, 0.904, 8.595]], "Se": [[12.323, 0.849, 5.025], [6.829, 11.883, 5.173], [8.328, 3.101, 11.12], [1.133, 13.244, 9.462], [11.963, 4.65, 3.649], [8.206, 10.24, 8.452], [11.351, 13.223, 13.98], [4.877, 3.68, 2.723], [3.191, 5.818, 0.078], [10.155, 14.479, 2.777], [7.019, 7.893, 11.702], [10.275, 3.47, 6.929], [13.625, 12.705, 6.482], [6.891, 4.953, 14.236], [3.275, 2.931, 5.711], [9.899, 8.109, 14.368]], "Te": [[9.629, 13.722, 6.997], [0.161, 9.535, 9.099], [13.495, 12.055, 2.728], [11.063, 8.667, 11.161], [12.097, 4.55, 10.42], [4.8, 6.158, 3.355], [5.264, 0.563, 3.048], [1.797, 8.255, 2.839], [4.814, 9.296, 5.415], [6.35, 8.469, 0.998], [13.232, 1.549, 1.144], [12.786, 0.971, 9.199], [2.951, 2.028, 9.897], [6.315, 2.717, 7.232], [5.146, 4.781, 8.609], [1.02, 4.364, 2.517], [14.497, 7.13, 13.134], [12.392, 7.707, 2.726], [3.225, 7.409, 6.829], [4.589, 10.452, 9.235], [5.562, 11.628, 1.035], [12.618, 9.993, 1.107], [3.162, 6.779, 10.71], [0.803, 3.436, 12.171], [6.875, 14.503, 10.025], [4.323, 13.242, 12.092], [3.544, 9.217, 13.298], [0.552, 0.124, 13.087], [14.121, 11.158, 12.807], [6.04, 4.307, 11.233], [7.259, 7.884, 5.255], [12.537, 7.067, 6.929], [11.7, 11.712, 9.866], [8.641, 6.457, 8.492], [4.27, 13.764, 6.873], [9.281, 11.071, 2.008], [1.228, 5.644, 9.087], [14.424, 3.788, 6.557], [7.975, 11.404, 12.581], [2.096, 11.22, 5.889], [1.856, 13.209, 0.704], [10.821, 4.65, 14.306], [3.343, 11.644, 2.645], [1.066, 0.229, 4.08], [10.493, 0.716, 10.706], [10.741, 10.384, 5.251], [0.238, 9.444, 4.741], [7.631, 0.058, 14.556], [8.622, 3.123, 2.841], [4.301, 1.833, 13.76]]}}, "structure_relaxed_by_dft": {"cubic_cell_side_angstrom": 14.804, "positions_angstrom": {"Ge": [[4.476, 14.187, 0.748], [2.187, 6.188, 4.521], [7.557, 12.834, 2.776], [12.209, 3.178, 5.488], [8.733, 7.745, 1.916], [8.628, 1.037, 8.68], [12.174, 13.658, 8.149], [1.074, 9.396, 14.33], [4.887, 4.174, 0.433], [7.712, 8.872, 13.687], [1.103, 11.448, 10.901], [10.724, 7.861, 5.137], [9.093, 12.632, 9.342], [9.483, 1.318, 1.029], [2.255, 14.715, 11.357], [3.6, 0.645, 4.955], [8.614, 5.164, 1.184], [13.908, 7.231, 10.434], [9.941, 4.953, 11.971], [9.172, 7.144, 11.077], [11.251, 1.822, 14.044], [2.689, 9.807, 7.982], [3.458, 11.131, 11.484], [9.079, 12.506, 14.57], [8.539, 10.455, 5.947], [1.551, 2.345, 14.583], [13.931, 5.878, 4.28], [11.084, 5.453, 8.226], [1.218, 2.916, 4.633], [11.994, 13.838, 1.39], [10.9, 9.644, 8.679], [14.423, 0.466, 6.558], [2.115, 5.646, 12.73], [4.973, 0.914, 8.69]], "Se": [[12.475, 0.887, 5.054], [7.159, 12.239, 5.184], [8.382, 3.252, 11.215], [1.122, 13.463, 9.662], [11.924, 4.55, 3.595], [8.358, 10.417, 8.425], [11.289, 13.23, 13.977], [4.876, 3.848, 2.78], [3.163, 5.864, 0.056], [10.139, 14.558, 2.733], [6.971, 7.767, 11.684], [10.373, 3.544, 6.984], [13.774, 12.871, 6.657], [6.92, 4.889, 14.239], [3.326, 2.904, 5.775], [9.768, 7.996, 14.426]], "Te": [[9.777, 13.971, 7.023], [0.373, 9.632, 9.19], [13.539, 12.034, 2.572], [11.035, 8.894, 11.353], [12.2, 4.713, 10.519], [4.727, 6.275, 3.555], [5.375, 0.583, 3.09], [1.584, 8.319, 3.021], [5.058, 9.615, 5.425], [6.208, 8.335, 0.925], [13.197, 1.338, 1.074], [12.897, 1.147, 9.176], [2.945, 2.119, 10.085], [6.614, 2.633, 7.475], [5.201, 4.877, 8.991], [1.011, 4.44, 2.575], [14.758, 7.09, 13.108], [12.037, 7.588, 2.73], [3.579, 7.647, 6.789], [4.752, 10.695, 9.268], [5.583, 11.56, 1.134], [12.865, 9.809, 1.163], [3.329, 6.765, 10.598], [0.883, 3.425, 12.197], [6.856, 14.384, 10.056], [4.384, 13.452, 12.261], [3.617, 9.336, 13.261], [0.582, 0.139, 13.38], [14.39, 11.175, 12.93], [5.798, 3.572, 11.35], [7.477, 8.199, 5.163], [12.707, 7.07, 6.956], [11.78, 11.961, 10.054], [8.8, 6.591, 8.575], [4.296, 13.897, 6.917], [9.326, 11.016, 1.899], [1.181, 5.801, 9.153], [14.489, 3.909, 6.555], [7.835, 11.283, 12.649], [2.06, 11.434, 6.025], [1.981, 13.197, 0.904], [10.856, 4.568, 14.446], [3.522, 11.821, 2.886], [1.055, 0.31, 4.147], [10.535, 1.063, 10.593], [11.055, 10.512, 5.377], [0.199, 9.637, 4.965], [7.617, 14.687, 14.56], [8.507, 3.025, 2.689], [4.252, 1.899, 14.062]]}}, "structure_as_vasp_had_left_it": {"cubic_cell_side_angstrom": 14.808, "positions_angstrom": {"Ge": [[4.435, 14.165, 0.648], [2.187, 6.162, 4.495], [7.587, 12.841, 2.819], [12.205, 3.155, 5.497], [8.733, 7.801, 1.91], [8.739, 1.195, 8.688], [12.189, 13.641, 8.188], [1.041, 9.393, 14.334], [4.867, 4.177, 0.396], [7.724, 8.894, 13.677], [1.09, 11.433, 10.874], [10.716, 7.858, 5.173], [9.079, 12.656, 9.432], [9.517, 1.296, 1.062], [2.29, 14.706, 11.311], [3.605, 0.669, 4.926], [8.622, 5.166, 1.173], [13.871, 7.243, 10.449], [9.96, 4.933, 11.956], [9.181, 7.135, 11.082], [11.309, 1.795, 14.094], [2.673, 9.802, 7.95], [3.442, 11.106, 11.475], [9.126, 12.485, 14.631], [8.525, 10.447, 6.0], [1.595, 2.291, 14.583], [13.884, 5.86, 4.234], [11.1, 5.448, 8.242], [1.187, 2.907, 4.577], [12.048, 13.844, 1.467], [10.886, 9.651, 8.693], [14.432, 0.471, 6.585], [2.031, 5.646, 12.756], [4.973, 0.968, 8.672]], "Se": [[12.46, 0.854, 5.102], [7.16, 12.233, 5.22], [8.393, 3.224, 11.209], [1.145, 13.448, 9.628], [11.86, 4.527, 3.607], [8.341, 10.419, 8.466], [11.344, 13.206, 14.061], [4.841, 3.824, 2.74], [3.133, 5.862, 0.054], [10.158, 14.548, 2.783], [6.979, 7.793, 11.676], [10.395, 3.508, 7.033], [13.797, 12.868, 6.686], [6.884, 5.041, 14.246], [3.309, 2.941, 5.705], [9.776, 8.014, 14.43]], "Te": [[9.788, 13.956, 7.1], [0.345, 9.64, 9.141], [13.559, 12.028, 2.685], [11.048, 8.875, 11.371], [12.234, 4.717, 10.532], [4.72, 6.263, 3.506], [5.342, 0.57, 3.022], [1.549, 8.295, 3.0], [5.044, 9.585, 5.375], [6.199, 8.409, 0.919], [13.25, 1.341, 1.138], [12.961, 1.11, 9.256], [2.948, 2.13, 10.063], [6.482, 2.773, 7.428], [5.202, 4.911, 8.887], [0.944, 4.436, 2.517], [14.677, 7.086, 13.149], [11.988, 7.597, 2.732], [3.553, 7.63, 6.75], [4.744, 10.643, 9.262], [5.615, 11.584, 1.047], [12.934, 9.824, 1.217], [3.238, 6.771, 10.662], [0.84, 3.402, 12.234], [6.893, 14.563, 10.053], [4.413, 13.429, 12.222], [3.6, 9.335, 13.282], [0.638, 0.082, 13.361], [14.372, 11.164, 12.905], [5.854, 3.797, 11.356], [7.489, 8.181, 5.17], [12.719, 7.064, 6.961], [11.808, 11.932, 10.086], [8.807, 6.579, 8.579], [4.337, 13.943, 6.896], [9.354, 10.974, 1.981], [1.137, 5.777, 9.173], [14.497, 3.897, 6.527], [7.89, 11.307, 12.671], [2.084, 11.434, 5.973], [1.967, 13.137, 0.84], [10.867, 4.554, 14.442], [3.574, 11.794, 2.842], [1.054, 0.287, 4.15], [10.595, 1.037, 10.685], [11.047, 10.512, 5.419], [0.197, 9.623, 4.966], [7.673, 14.67, 14.562], [8.422, 3.002, 2.65], [4.307, 1.91, 13.972]]}}, "notes_on_the_results": {"why_null": "Values of youngs_modulus_gpa, bulk_modulus_gpa and shear_modulus_gpa that aren't known to be sound are left out."}, "run_times": ["melt and quench on a learned NEP in LAMMPS, and an anneal on PET-MAD-S 1.6, 6 runs (100 atoms): 1,113 to 1,324 s each on 4 vCPUs (AMD EPYC).", "r²SCAN+rVV10 relaxation in our DFT code, 6 runs (100 atoms): 86 to 217 s each on 8 vCPUs (AMD EPYC, Intel Xeon).", "r²SCAN optical spectrum and HSE06 levels in our DFT code, 6 runs (100 atoms): 107 to 164 s each on 16 vCPUs (AMD EPYC)."]}